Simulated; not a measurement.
{"formula": "Ba4Ga2O7", "space_group": "P2_1/c", "property": "point defect", "of": {"defect": "La on Ba's site", "site": ["Ba", "4e", 0.2452, 0.2142, 0.9566]}, "method": {"name": "HSE06 supercell at one k-point, with the atoms held where r²SCAN left them after a search in PBEsol, and corrected for its size", "program": "VASP 6.6.1, with our DFT code for the band gap and the permittivities, and pydefect 0.10.1 for the correction", "known_error": "Twenty donors' levels were 0.13 eV from measured ones on average, but the eight deeper than 0.1 eV were 0.3 off and the worst 1.2."}, "notes": ["Charges from +1 to −1 were calculated, in a supercell of 156 atoms whose images lie 12.9 Å apart. There, at one mean-value k-point, away from Γ, VASP relaxed 13 defect structures with PBEsol, and then, with r²SCAN, the best at each charge that the defect held. A relaxation stops, often at its first step in the second functional, once it is predicted to gain under 4 meV more in the first or 8 meV in the second, and that gain is counted. One that runs out of steps may have up to 50 meV left. The size correction (after Kumagai and Oba) uses a static permittivity taken as 22 to 23 by axis. In our DFT code's perturbation theory with r²SCAN a polar vibration is too near zero in frequency to fix the permittivity, and that vibration is taken as real and very soft. Of three sites it is on the one that is lowest at a charge of +1, by 0.40 and 0.78 eV in PBEsol. Its other charges were started only there, and on another site its levels may differ. Of the six sites that Ba has, only three were calculated.", "VASP then ran HSE06 on four of the defect's structures and on the perfect cell, with the atoms held. Those are the states that were stable in r²SCAN or might become so, with any other spin that lay lowest in PBEsol but that neither of the two could hold, and the hybrid hasn't tested any other charge. The valence-band top is the perfect cell's highest level, moved by r²SCAN's step from its k-point to the true top, and the gap of 5.0 eV is HSE06's by our DFT code.", "Where La has a partly filled d or f shell, its levels are less sure, since its structures and spins come from semilocal functionals, and a hybrid too can misplace such a shell.", "This La has its usual valence at a charge of +1, so at −1 the last electrons may be trapped on the host's atoms beside it. Only the nearest neighbours are listed, so longer bonds may be left out.", "The remaining notes are on the crystal's structure and ground state.", "The gap in r²SCAN is typically 20 to 30% too narrow, by our tests."], "caution": "Some of these results are doubtful; see the notes after them.", "structure": {"cell": {"a": 17.72, "b": 10.683, "c": 7.293, "beta": 98.77}, "sites": [["Ba", "4e", 0.0773, 0.0841, 0.6754], ["Ba", "4e", 0.0964, 0.7144, 0.5066], ["Ba", "4e", 0.2452, 0.2142, 0.9566], ["Ba", "4e", 0.2503, 0.5452, 0.7945], ["Ba", "4e", 0.4043, 0.7365, 0.5486], ["Ba", "4e", 0.4194, 0.1044, 0.6696], ["Ga", "4e", 0.0661, 0.0737, 0.2036], ["Ga", "4e", 0.2652, 0.5599, 0.299], ["Ga", "4e", 0.4106, 0.071, 0.187], ["O", "2a", 0, 0, 0], ["O", "4e", 0.0064, 0.6559, 0.1816], ["O", "4e", 0.1001, 0.5682, 0.8381], ["O", "4e", 0.1418, 0.1848, 0.1793], ["O", "4e", 0.1827, 0.5344, 0.4186], ["O", "4e", 0.2609, 0.0613, 0.6176], ["O", "4e", 0.2842, 0.7196, 0.2319], ["O", "4e", 0.3445, 0.1773, 0.2837], ["O", "4e", 0.3524, 0.0023, 0.9682], ["O", "4e", 0.4254, 0.5638, 0.8481], ["O", "4e", 0.4946, 0.1603, 0.1497]], "relaxed_in": "r²SCAN", "starting_structure": "a measured one from the Crystallography Open Database"}, "values": {"host_band_gap_eV": 5.04, "stable_charges": null, "transition_levels": [{"charges": "+1/-1", "above_valence_band_eV": null, "below_conduction_band_eV": null}]}, "ground_state": {"method": "r²SCAN", "program": "our DFT code", "energy_above_hull_meV_per_atom": 0, "magnetic_order": "none"}, "notes_on_the_results": {"notes": ["As the Fermi level rises through the gap, the defect's charge seems to go from +1 to −1. (+1/−1) isn't settled: at a charge of 0, the study in r²SCAN, with self-interaction taken out, traps its electron, and the hybrid binds it less than that study does, and by under 0.6 eV if at all, on a structure from that study. Whatever that state's energy, the charges +1 and −1 cross 4.15 eV above the valence-band top and 0.90 eV below the conduction-band bottom, so the donor level is at least that deep. The charge of −1 may not be stable at all, since the state at a charge of 0 may lie lower.", "Counting from the valence-band top, the study from r²SCAN's energies, in the same gap, has (+1/0) at 4.07 eV; (0/−1) unsettled at 4.33 eV. That study's energy at a charge of 0 isn't plain r²SCAN's, whose self-interaction tends to spread a carrier. The trapped electron's energy is taken from its orbital, as calculated in the same structure without that carrier. Not all of that study's levels are settled.", "At a charge of +1, it has 8 O at 2.44 to 2.97 Å, where Ba had 8 O at 2.59 to 3.01 Å. At a charge of −1, it has 8 O at 2.19 to 2.97 Å, where Ba had 8 O at 2.59 to 3.01 Å, and 2 O atoms have moved 0.7 to 0.9 Å off their sites.", "With self-interaction taken out, the study in r²SCAN traps an electron 0.97 eV from the conduction-band bottom, at a charge of 0. Methods can differ by half an eV or more on such a carrier, even on one structure.", "These further numbers aren't settled. A state at a charge of 0 isn't counted, since a carrier is bound less than in r²SCAN with its self-interaction taken out. If it is counted, then by HSE06's own states, at +1, 0 and −1, the metastable (+1/0) lies 0.57 eV below the conduction-band bottom.", "HSE06 often makes so wide a gap too narrow, by a few tenths of an eV or, in the widest, by over 2 eV, so levels may lie further from one edge or both than is given, and one just inside the true gap may be missed."]}, "run_times": {"this_property": ["Our DFT code, r²SCAN single point (78 atoms, 12 k-points): 63 s on 4 vCPUs (Intel Xeon 6975P-C).", "Our DFT code, HSE06 single point with band energies (78 atoms, 4 k-points, bands at 1 k-point): 11 min on 32 vCPUs (AMD EPYC).", "Our DFT code, r²SCAN single point with band energies (78 atoms, 16 k-points, bands at 4 k-points): 1.9 min on 16 vCPUs (Intel Xeon).", "Our DFT code, r²SCAN DFPT Γ-point phonons, permittivity and Born charges with their ground state (78 atoms, 12 k-points, further k-points of its own for the field's response): 18 min on 16 vCPUs (AMD EPYC).", "pydefect, finite-size charge corrections, 20 runs: 2 to 4 s each on 4 vCPUs, summing to 52 s.", "Its runs, timed or not, include those on the perfect crystal, and the semilocal search for the defect's structures."]}}